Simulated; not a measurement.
{"formula": "BaPdScS3", "space_group": "Cmcm", "property": "optical response and colour of a metal", "method": {"name": "r²SCAN", "program": "dft", "known_error": "In our tests on 21 metals, its reflectance near 633 nm missed the measured one by 4 percentage points in the median, but by 19 to 28 in copper, TiN and AuAl₂, and in an earlier test by 38 in VN."}, "notes": ["The spectrum is that of independent particles, without local fields or spin–orbit coupling. The free electrons' damping isn't calculated, but taken as 0.1 eV. The transitions between bands are smeared by 0.1 eV, and their lifetimes, which would smooth peaks and dips, are left out.", "A reflectance is a flat surface's at normal incidence, and the colour is that of its mirror reflection in daylight. They and ε are means over polarisations. The film is free-standing and has that mean ε, and the sunlight is AM1.5G. The sphere is far smaller than the wavelength, and a value for a range is a mean over photon energy.", "The lowest plasmon is taken as the first energy at which ε₁ rises through zero with an ε₂ under 2, or under 5 if that zero is sharp. The strongest peak of energy loss can lie far higher."], "structure": {"cell": {"a": 3.865, "b": 13.785, "c": 9.87}, "sites": [["Ba", "4c", 0, 0.2511, 0.25], ["Pd", "4c", 0, 0.5267, 0.25], ["Sc", "4a", 0, 0, 0], ["S", "4c", 0, 0.9295, 0.25], ["S", "8f", 0, 0.3709, 0.5483]], "relaxed_in": "r²SCAN", "starting_structure": "a calculated one from the Open Quantum Materials Database"}, "values": {"unscreened_plasma_energy_of_free_electrons_eV": 1.85, "least_unscreened_plasma_energy_over_polarisations_eV": 0.91, "polarisation_of_plasmon_and_onset": "along a", "lowest_plasmon_eV": 1.29, "interband_onset_eV": null, "width_of_clear_window_above_plasmon_eV": 0.0, "reflectance_percent": {"450 nm": 34, "550 nm": 26, "633 nm": 24, "650 nm": 23}, "permittivity_at_633_nm": {"ε1": 7.3, "ε2": 2.6}, "interband_ε2": {"0.5 eV": 11, "0.75 eV": 11, "1 eV": 3.1, "1.25 eV": 1.3, "1.5 eV": 1.8, "2 eV": 2.6, "3 eV": 6.8, "5 eV": 7.4}, "colour_CIELAB": {"L*": 59, "a*": -1, "b*": -10, "C*": 10}, "sunlight_absorbed_by_an_opaque_piece_percent": 71, "daylight_through_a_10_nm_film_percent": 65, "width_of_hyperbolic_range_eV": 0.3, "absorption_of_a_small_sphere_in_water_um2_per_um3": {"400 to 700 nm": 9.0, "700 to 1350 nm": 8.0}, "mean_interband_ε2_from_800_to_2500_nm": 5.1}, "ground_state": {"method": "r²SCAN", "program": "dft", "energy_above_hull_meV_per_atom": 119, "magnetic_order": "none"}, "notes_on_the_results": {"notes": ["The free electrons' plasma energy is 1.85 eV (2.6 along a, 0.9 along b and 1.6 along c). The plasmon is given for light polarised along a, where the crystal conducts best. With the transitions between bands, the lowest plasmon lies at 1.29 eV, where that polarisation's ε₁ rises through zero and ε₂, with the free electrons' part, is 1.3. By axis, the lowest plasmons are: 1.29 eV along a, none under 8 eV (a zero at 0.52 eV is too damped) along b and 1.06 eV along c.", "Up to 8 eV, the mean ε₂ of the transitions between bands has local peaks of 9.5 at 2.8 eV and 7.5 at 4.9 eV. For light polarised along a, the ε₂ of the transitions between bands is already over 1 at 0.3 eV, the lowest energy that is looked at, so no onset is given. It is over 1 at the plasmon, so no clear window, in which it would stay under 1, opens there.", "At 633 nm, depending on the polarisation, it reflects 27% along a, 23% along b and 22% along c, a contrast of 4 points by the unrounded values.", "Between 0.5 and 5 eV, a small sphere of it in water absorbs with its most prominent peak at 1.18 eV, where its cross-section for each volume is 22 μm² per μm³ and ε is −3.2 + 2.1i for the polarisation that absorbs most. By 5 eV that cross-section has risen further, to 35. The sphere's plasmon needs ε₁ near −3.5 and a small ε₂.", "From 0.93 eV to 1.23 eV the crystal is hyperbolic: ε₁ is negative for one polarisation and positive for another, and in both larger in size than ε₂. The loss matters least at 1.12 eV, where ε is −5.2 + 3.0i along a, 6.6 + 0.18i along b and 1.4 + 2.6i along c. Its lower end is set by the negative ε₁, and just beyond it ε is −12 + 12i along a. Its upper end is set by the negative ε₁, and just beyond it ε is −1.4 + 1.6i along a."]}, "run_times": {"this_property": ["r²SCAN single point with independent-particle optics (12 atoms, 288 k-points, 144-point k-mesh for the optics, 163 bands, k·p interpolation between the k-points): 3.8 min on 4 vCPUs (Intel Xeon)."]}}